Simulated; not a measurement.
{"formula": "C9H10N4O2S", "space_group": "P-1", "property": "Bader charges", "method": {"name": "r²SCAN+rVV10, with Bader's analysis of the density", "program": "our DFT code", "known_error": "In our tests on over 100 crystals, our DFT code's and VASP's mean charges of an element differed by 0.01 e in the median, and by about 0.3 e at most, in perchlorates, where our DFT code's match a calculation with all the electrons."}, "notes": ["Sites are numbered by element in the order of the structure's list, and are given only where an element's atoms differ by 0.05 e or more.", "A Bader charge is not an oxidation state: in a salt it's usually smaller, and in an alloy it also counts how the atoms share the space.", "Our own script averages the atoms' charges, and gives any maximum of the density on a bond between two like atoms of a non-metal or metalloid to those atoms."], "caution": "The crystal's structure or ground state is in some doubt; see the notes after the results.", "structure": {"cell": {"a": 7.315, "b": 9.193, "c": 8.997, "alpha": 62.19, "beta": 73.93, "gamma": 68.46}, "sites": [["C", "2i", 0.1312, 0.2269, 0.4784], ["C", "2i", 0.1684, 0.1964, 0.9119], ["C", "2i", 0.1919, 0.4891, 0.8283], ["C", "2i", 0.2067, 0.0247, 0.0169], ["C", "2i", 0.229, 0.3069, 0.9435], ["C", "2i", 0.3063, 0.5942, 0.8287], ["C", "2i", 0.302, 0.9617, 0.1578], ["C", "2i", 0.3296, 0.2383, 0.0841], ["C", "2i", 0.3655, 0.0663, 0.1926], ["H", "2i", 0.0752, 0.8008, 0.612], ["H", "2i", 0.0951, 0.2459, 0.8019], ["H", "2i", 0.1671, 0.9386, 0.9891], ["H", "2i", 0.1843, 0.461, 0.3759], ["H", "2i", 0.3424, 0.6846, 0.7004], ["H", "2i", 0.2215, 0.6676, 0.9053], ["H", "2i", 0.3321, 0.2956, 0.5293], ["H", "2i", 0.3774, 0.32, 0.1123], ["H", "2i", 0.4419, 0.0148, 0.3014], ["H", "2i", 0.4457, 0.5128, 0.879], ["O", "2i", 0.2683, 0.6947, 0.2396], ["O", "2i", 0.4242, 0.7238, 0.3919], ["N", "2i", 0.0148, 0.7122, 0.62], ["N", "2i", 0.0577, 0.547, 0.7305], ["N", "2i", 0.2231, 0.3368, 0.4585], ["N", "2i", 0.3344, 0.7826, 0.2697], ["S", "2i", 0.1881, 0.0202, 0.617]], "relaxed_in": "r²SCAN+rVV10", "starting_structure": "a measured one from the Crystallography Open Database"}, "values": {"mean_charges_e": {"C": 0.18, "H": 0.2, "O": -0.52, "N": -0.65, "S": -0.05}, "charges_of_unlike_sites_e": {"C1": 0.82, "C2": -0.01, "C3": 0.67, "C4": 0.01, "C5": -0.02, "C6": -0.05, "C7": 0.25, "C8": -0.02, "C9": 0.01, "H1": 0.47, "H2": 0.1, "H3": 0.11, "H4": 0.49, "H5": 0.06, "H6": 0.05, "H7": 0.49, "H8": 0.06, "H9": 0.14, "H10": 0.04, "N1": -0.84, "N2": -0.77, "N3": -1.3, "N4": 0.33}, "mean_basin_volumes_Å3": {"C": 9.4, "H": 5.0, "O": 16.4, "N": 12.3, "S": 30.1}}, "ground_state": {"method": "r²SCAN+rVV10", "program": "our DFT code", "energy_above_hull_meV_per_atom": 324, "magnetic_order": "none"}, "notes_on_the_results": {"notes": ["The remaining notes are on the crystal's structure and ground state.", "Its volume ends 8% smaller than in the measured structure from which it began. The calculation leaves out thermal and zero-point expansion.", "In our tests on crystals of molecules, so narrow a gap in r²SCAN+rVV10 was typically 25 to 40% narrower than HSE06's, which may itself be too narrow."]}, "run_times": {"this_property": ["Our DFT code, r²SCAN+rVV10 single point with Bader charges (52 atoms, 80 k-points): 29 s on 16 vCPUs (AMD EPYC)."]}}